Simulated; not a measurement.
{"formula": "CdIn4As4S", "space_group": "R3m", "property": "point defect", "of": {"defect": "O on As's site", "site": ["As", "3a", 0, 0, 0.9504]}, "method": {"name": "r²SCAN+rVV10 supercell at one k-point, searched from several starting structures in PBEsol, corrected for its size, and set against HSE06's band edges", "program": "VASP 6.6.1, with our DFT code for the band edges and the permittivity, and pydefect 0.10.1 for the correction", "known_error": "Twenty donors' levels were 0.15 eV from measured ones on average, but the seven deeper than 0.1 eV were 0.4 off and the worst 1.4; formation energies were 0.5 eV off for Schottky and Frenkel pairs, nearly all in halides, and a like calculation of neutral oxygen vacancies was 0.8 eV off."}, "notes": ["O₂ is taken as no richer than at 1000 K and 1 bar, and all else is at 0 K."], "caution": "Some of these results are doubtful; see the notes after them.", "structure": {"cell": {"a": 4.275, "c": 52.262}, "sites": [["Cd", "3a", 0, 0, 0], ["In", "3a", 0, 0, 0.1996], ["In", "3a", 0, 0, 0.3983], ["In", "3a", 0, 0, 0.6003], ["In", "3a", 0, 0, 0.7988], ["As", "3a", 0, 0, 0.1489], ["As", "3a", 0, 0, 0.5496], ["As", "3a", 0, 0, 0.7481], ["As", "3a", 0, 0, 0.9504], ["S", "3a", 0, 0, 0.3504]], "relaxed_in": "r²SCAN+rVV10", "starting_structure": "a calculated one from the Materials Project"}, "values": {"host_band_gap_eV": 0.47, "stable_charges": [1, 0], "transition_levels": [{"charges": "+1/0", "above_valence_band_eV": 0.47, "below_conduction_band_eV": 0.0, "kind": "shallow donor"}], "formation_energy_with_fermi_level_at_valence_band_top_eV": {"+1": 0.95, "0": 1.42}, "formation_energy_with_fermi_level_in_mid_gap_eV": 1.19, "growth_for_these_energies": {"favours_the_defect": "most", "chemical_potentials_from_elements_at_0_K_eV": {"O": -3.18, "As": -0.72}, "in_equilibrium_with": ["the phases into which the crystal would decompose, in its place", "elemental In", "solid InAs from the Materials Project", "solid In₂O₃ from the Materials Project"]}}, "ground_state": {"method": "r²SCAN+rVV10", "program": "our DFT code", "energy_above_hull_meV_per_atom": 13, "magnetic_order": "none"}, "notes_on_the_results": {"notes": ["Charges from +1 to −1 were calculated, in a supercell of 70 atoms whose images lie 11.3 Å apart. There, at one mean-value k-point, away from Γ, VASP relaxed 13 defect structures with PBEsol, and then, with r²SCAN+rVV10, the best at each charge that the defect held. A relaxation stops, often at its first step in the second functional, once it is predicted to gain under 4 meV more in the first or 8 meV in the second, and that gain is counted. One that runs out of steps may have up to 50 meV left. The size correction (after Kumagai and Oba) uses a static permittivity of 12.6 to 12.9 by axis, from our DFT code's perturbation theory with r²SCAN. That functional gives this crystal a direct gap of only 0.19 eV, so the permittivity is a rough one, from a coarse k-mesh that avoids the points of high symmetry. Of three sites it is on the one that is lowest at a charge of +1, by 0.22 and 0.29 eV in PBEsol. Its other charges were started only there, and on another site its levels may differ. Of the four sites that As has, only three were calculated.", "Aligned by the mean electrostatic potential, HSE06's valence-band top lies 0.14 eV below r²SCAN+rVV10's, and its conduction-band bottom 0.17 eV above r²SCAN+rVV10's, whose gap is 0.16 eV with the supercell's settings. Unless it is said below, a deep level stays put while those edges move, so its depth changes by that edge's shift.", "The level (+1/0) is shallow: no deeper state of its electron was found by a search that began in PBEsol, and a hydrogen-like model with a calculated band mass of 0.059 free-electron masses binds it by under 0.01 eV.", "At a charge of +1, it has 3 In at 2.30 to 2.33 Å and 1 Cd at 2.38 Å, where As had 1 Cd at 2.59 Å and 3 In at 2.62 Å.", "These energies put the crystal 13 meV per atom above its competing phases of other formulas, which is within the functional's error, so it is taken as level with them, which narrows the chemical potentials' range or fixes them.", "At a charge of −1 the extra electrons spread widely from each of the search's usual starting structures that settled in PBEsol, whose conduction band lies too low. So four distorted starting structures were relaxed again at a k-point where that band lies 0.28 eV higher. The lowest structure that kept those electrons localised was relaxed in r²SCAN+rVV10 at the usual k-point, and kept them there too.", "With the Fermi level at the valence-band top, the formation energy is 2.89 eV at a charge of −1. By these runs that charge is never stable, and in a larger cell the defect may not keep it.", "With so narrow a gap in r²SCAN the bands are far from parabolic, so the band mass is rough, and so is a shallow level's depth. Only the nearest neighbours are listed, so longer bonds may be left out.", "The remaining notes are on the crystal's structure and ground state.", "In r²SCAN+rVV10, a gap as narrow as this crystal's is often half the real one, or less."]}, "run_times": {"this_property": ["Our DFT code, r²SCAN single point, 2 runs (10 atoms): 8 s (49 k-points) and 16 s (169 k-points) on 4 vCPUs (AMD EPYC).", "Our DFT code, r²SCAN single point with band energies, 4 runs (10 atoms, 100 k-points): from 12 s (bands at 8 k-points) to 32 s (bands at 55 k-points) on 4 vCPUs, summing to 70 s.", "Our DFT code, HSE06 single point (10 atoms, 64 k-points): 59 s on 16 vCPUs (AMD EPYC).", "Our DFT code, HSE06 single point with band energies (10 atoms, 64 k-points, bands at 3 k-points): 1.8 min on 16 vCPUs (AMD EPYC).", "Our DFT code, r²SCAN DFPT permittivity and Born charges with their ground state (10 atoms, 25 k-points): 3.0 min on 4 vCPUs (AMD EPYC 9R45).", "Our DFT code, r²SCAN DFPT Γ-point phonons with their ground state (10 atoms, 25 k-points): 42 min on 4 vCPUs (Intel Xeon 6975P-C).", "pydefect, finite-size charge corrections, 15 runs: 2 to 3 s each on 4 vCPUs (AMD EPYC), summing to 35 s.", "Its runs, timed or not, include those on the perfect crystal, and any on an element, but not those behind its hull of competing phases."]}}